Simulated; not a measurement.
{"formula": "TmTl3", "space_group": "Pm-3m", "property": "Raman spectrum", "method": {"name": "harmonic modes at Γ, from force constants by perturbation theory in r²SCAN", "program": "Our DFT code, with our own scripts for the modes and their symmetries", "known_error": "In our tests on 8 metals, half of 23 measured Raman lines were met within 2.1%, but three were 13 to 15% off."}, "notes": ["The k-points can move a metal's low modes far: in our tests a denser mesh raised one by half in one metal, and made a large imaginary one real in another.", "The vibrations are calculated without spin–orbit coupling, which can shift them with such heavy atoms.", "Our tests of these vibrations against measurement had no crystal with a partly filled 4f shell in the core.", "The remaining notes are on the crystal's structure and ground state.", "Tm is calculated as trivalent, with its 4f electrons held in the core, so their moment and levels are left out. Its PAW file is pslibrary's, regenerated with an added f projector that was set by agreement with VASP.", "The ground state's values with spin–orbit coupling are our DFT code's without it, plus the changes that VASP finds in r²SCAN, since our DFT code can't add it with our PAW files that hold 4f electrons in the core."], "structure": {"cell": {"a": 4.696}, "sites": [["Tm", "1a", 0, 0, 0], ["Tl", "3c", 0, 0.5, 0.5]], "relaxed_in": "r²SCAN", "starting_structure": "a measured one from the Crystallography Open Database"}, "values": {"lines_allowed_by_symmetry": 0, "strongest_line_cm-1": null, "strongest_line_percent_of_area": null, "strongest_line_efficiency_1e-9_per_cm_per_sr": 0, "total_efficiency_1e-9_per_cm_per_sr": 0, "lines": [], "optical_modes_by_where_symmetry_allows_them": {"infrared": "2T1u", "neither Raman nor infrared": "T2u"}}, "ground_state": {"method": "r²SCAN", "program": "our DFT code", "energy_above_hull_meV_per_atom": 0, "magnetic_order_without_4f_moments": "none"}, "notes_on_the_results": {"notes": ["There is no first-order Raman line. Weaker scattering by pairs of phonons isn't calculated.", "A separate calculation of its harmonic spectrum, by frozen waves, found no imaginary mode at its own wavevectors."]}, "run_times": {"this_property": ["Our DFT code, r²SCAN DFPT Γ-point phonons with their ground state (4 atoms, 2,048 k-points): 1.8 min on 16 vCPUs (Intel Xeon)."]}}